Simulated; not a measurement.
{"formula": "DyBi2O4Br", "space_group": "P4/mmm", "property": "surface energy and band edges", "of": {"face": "(0 0 1)", "termination": "half a plane of Br, with Bi at 2.15 Å beneath it as cut"}, "method": {"name": "r²SCAN on a slab, with HSE06 for the band edges that are marked so", "program": "our DFT code", "known_error": "In our tests on ten faces, ionisation energies were on average 0.4 eV off in HSE06 and 0.8 in r²SCAN, and up to 1.1 and 1.7 too low (MgO), and seven faces' affinities 0.3 and 0.4 eV off on average, and up to 0.9 and 1.2; the surface energy is untested."}, "notes": ["The cut leaves half of one plane on each side, and a face that ends in a whole plane can have very different values.", "The cut breaks 26.6 Bi–Br (3.48 Å) bonds per nm², for the two new faces together.", "The band edges leave out the 4f levels of Dy, which may really lie in the gap and set the ionisation energy or the affinity.", "The slab is bare and stoichiometric. A learned potential (PET-OMat) chose its cut and starting positions, from which r²SCAN relaxed it, with its middle held. A reconstruction may have been missed.", "The remaining notes are on the crystal's structure and ground state.", "Dy is calculated as trivalent, with its 4f electrons held in the core, so their moment and levels are left out. Its PAW file is pslibrary's, regenerated with an added f projector that was set by agreement with VASP.", "The gap in r²SCAN is typically 20 to 30% too narrow, by our tests.", "With spin–orbit coupling a gap in r²SCAN is usually too narrow, so it needn't be nearer the real one than the gap without.", "The ground state's values with spin–orbit coupling are our DFT code's without it, plus the changes that VASP finds in r²SCAN, since our DFT code can't add it with our PAW files that hold 4f electrons in the core."], "caution": "The crystal's structure or ground state is in some doubt; see the notes after the results.", "values": {"surface_energy_J_per_m2": 0.36, "ionisation_energy_eV": 6.99, "electron_affinity_eV": 5.18, "ionisation_energy_hse06_eV": 7.37, "electron_affinity_hse06_eV": 5.08, "gap_at_face_eV": 1.81, "tensile_surface_stress_averaged_over_directions_N_per_m": 0.3, "outer_atoms_move_out_from_slab_middle_A": {"Br": -0.27}}, "structure": {"cell": {"a": 3.876, "c": 9.256}, "sites": [["Dy", "1a", 0, 0, 0], ["Bi", "2h", 0.5, 0.5, 0.2677], ["O", "4i", 0, 0.5, 0.1485], ["Br", "1b", 0, 0, 0.5]], "relaxed_in": "r²SCAN", "starting_structure": "a measured one from the Crystallography Open Database", "slab": {"atoms": 48, "thickness_A": 27.8, "surface_cell": {"a": 5.48, "b": 5.48, "gamma": 90.0}}}, "ground_state": {"method": "r²SCAN", "program": "our DFT code", "energy_above_hull_meV_per_atom": 0, "magnetic_order_without_4f_moments": "none"}, "notes_on_the_results": {"notes": ["The values leave out spin–orbit coupling, which takes the crystal's gap from 1.81 to 1.63 eV, and can move both band edges.", "The remaining notes are on the crystal's structure and ground state.", "The ground state's band edges weren't searched for again with spin–orbit coupling, so its gap with that may be too wide."]}, "run_times": {"this_property": ["The learned potential PET-OMat, first guess at the structure, which DFT may not use (8 atoms): 9 s on 4 vCPUs (AMD EPYC).", "The learned potential PET-OMat, screening and relaxations of candidate slabs, 2 runs (at most 128 atoms): 36 s (1 face) and 4.8 min (14 faces) on 16 vCPUs (AMD EPYC).", "Our DFT code, r²SCAN relaxation in a fixed cell, 4 runs (cell with vacuum): from 16 s (48 atoms, 9 k-points, 2 steps) to 36 s (32 atoms, 10 k-points, 7 steps) on 16 vCPUs (Intel Xeon), summing to 1.8 min.", "Our DFT code, r²SCAN single point, 5 runs: from 11 s (16 atoms, 48 k-points) to 52 s (32 atoms, 9 k-points, cell with vacuum) on 4 vCPUs (Intel Xeon), summing to 2.7 min.", "Our DFT code, r²SCAN single point, 3 runs (cell with vacuum): from 15 s (48 atoms, 12 k-points) to 23 s (32 atoms, 12 k-points) on 16 vCPUs, summing to 59 s.", "Our DFT code, r²SCAN single point with band energies, 2 runs (48 atoms, cell with vacuum): 46 s (16 k-points, bands at 17 k-points) and 52 s (12 k-points, bands at 21 k-points) on 16 vCPUs (Intel Xeon).", "Our DFT code, r²SCAN single point with band energies, 2 runs (8 atoms, bands at 1 k-point): 5 s (64 k-points) and 6 s (72 k-points) on 4 vCPUs (Intel Xeon).", "Our DFT code, HSE06 single point with band energies (8 atoms, 72 k-points, bands at 2 k-points): 42 s on 16 vCPUs (Intel Xeon).", "Our DFT code, HSE06 single point, 2 runs (32 atoms, cell with vacuum): 3.0 min (9 k-points) and 4.5 min (4 k-points) on 16 vCPUs (Intel Xeon).", "Together these used 5.0 vCPU-hours.", "These runs were for 2 cuts of its faces together."]}}